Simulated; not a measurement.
{"formula": "AgPuO(PO4)", "space_group": "C2/c", "property": "magnetic ordering temperature, exchange couplings and magnons", "method": {"name": "r²SCAN+U (U = 1 eV on Pu) fit to collinear orders' energies, with a classical Monte Carlo", "program": "The DFT code and UppASD 6.0.2", "known_error": "Our tests had too few crystals with such spins to give its error."}, "notes": ["These values belong to the calculated collinear order, which may well not be the real one, and another order would have others.", "The couplings are from the energies of collinear orders, with the relaxed crystal held. 16 runs were made, in cells of up to 32 atoms. The k-meshes have 18 to 36 points.", "The Curie–Weiss temperature is much rougher than an ordering temperature, and can have the wrong sign where couplings compete.", "With the same couplings, quantum spins S would have mean-field and Curie–Weiss temperatures (S + 1)/S times as large as these classical ones.", "With a U the couplings and magnons may still be too strong. Classical spins order too low, which can hide that in the temperature.", "The remaining notes are on the crystal's structure and ground state.", "r²SCAN+U can choose the wrong magnetic order, or give one to a crystal that really has none."], "caution": "Some of these results are doubtful; see the notes after them.", "values": {"curie_temperature_K": null}, "structure": {"cell": {"a": 7.656, "b": 8.88, "c": 8.04, "beta": 118.18}, "sites": [["Ag", "4e", 0, 0.3251, 0.25], ["Pu", "4a", 0, 0, 0], ["P", "4e", 0, 0.6658, 0.25], ["O", "4e", 0, 0.0804, 0.25], ["O", "8f", 0.0649, 0.2352, 0.6321], ["O", "8f", 0.1708, 0.4403, 0.8796]], "relaxed_in": "r²SCAN+U (U = 1 eV on Pu)", "starting_structure": "a calculated one from the Alexandria database"}, "ground_state": {"method": "r²SCAN+U", "program": "dft", "energy_above_hull_meV_per_atom": 40, "magnetic_order": "ferromagnetic", "kind_of_order_is_decided_in_this_method": false}, "notes_on_the_results": {"notes": ["Because of the f moments of Pu, none of the figures below is given as a value.", "They are fitted to E = −Σ J e·e over pairs of unit vectors, so a positive J favours parallel spins. There are 7 couplings, out to 8.0 Å, which take in those of longer bonds. Of the couplings, 1 is too small to tell from none, and taken as none. The fit misses the energies by 0.01 meV per spin, where those energies span 25 meV per spin. The spins are Pu 4.0 μB, by the orders' net moments. Spin–orbit coupling is left out, and the functional describes the f moments of Pu badly, so what follows may be far from the truth.", "The chief couplings in meV, each with the first atom's number of such neighbours: Pu–Pu +12.5 (2 at 4.02 Å), −0.06 (2 at 5.86 Å), +0.02 (2 at 5.86 Å), +0.07 (4 at 6.00 Å), −0.09 (2 at 6.76 Å), −0.01 (2 at 8.04 Å).", "All of one atom's couplings add up to: Pu +25.0 meV.", "Cooled in UppASD, the model ends in a spiral or canted state, 0.11 meV per spin below this order. That gain is 0.8% of the cooled state's energy. In that state the Pu–Pu pairs at 6.00 Å that are parallel in this order have a mean cosine of +0.26, and the Pu–Pu pairs at 6.76 Å that are parallel in this order have a mean cosine of −0.86.", "In a classical Monte Carlo (UppASD) the cooled state orders at 9.7 K, against 98 K in mean field. That state isn't the collinear order that was calculated. Its couplings of over a twentieth of the strongest join the spins only into chains. The Monte Carlo's figure then rests on what little holds the order together, and on the shape of the sample that was simulated, so it isn't given as a value. Whether and where the real crystal orders would also depend on quantum fluctuations and on the anisotropy, which is left out. The Curie–Weiss temperature is +97 K for these classical spins.", "The remaining notes are on the crystal's structure and ground state.", "The ground state's moments on plutonium are the spins alone, without the orbital moments that spin–orbit coupling brings. The real moments on plutonium, and their order, may be quite different, or they may vanish.", "The magnetic order is undecided, since the lowest states are too close to rank with confidence."]}, "run_times": {"this_property": ["r²SCAN+U single point, 2 runs (16 atoms, 36 k-points, spin-polarised): 42 s to 2.0 min each on 4 vCPUs (Intel Xeon).", "r²SCAN+U single point, 14 runs (32 atoms, spin-polarised): from 39 s (3×3×3 k-mesh) to 2.1 min (24 k-points) on 16 vCPUs (Intel Xeon), summing to 19 min.", "UppASD, classical Heisenberg Monte Carlo temperature scan with the model's ground state (2 spins and 14 couplings per cell, supercells of some thousands of spins): 41 s on 16 vCPUs (AMD EPYC).", "Together these used 5.5 vCPU-hours."]}}